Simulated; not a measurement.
{"formula": "Cs2RbInP2", "space_group": "Ibam", "property": "point defect", "of": {"defect": "Rb on Cs's site"}, "method": {"name": "HSE06 supercell at one k-point, with the atoms held where r²SCAN+rVV10 left them after a search in PBEsol, and corrected for its size", "program": "VASP 6.6.1, with our DFT code for the band gap and the permittivities, and pydefect 0.10.1 for the correction"}, "notes": ["Charges from +2 to −2 were calculated, in a supercell of 48 atoms whose images lie 10.4 Å apart. There, at one mean-value k-point, away from Γ, VASP relaxed 17 defect structures with PBEsol, and then, with r²SCAN+rVV10, the best at each charge that the defect held. A relaxation stops, often at its first step in the second functional, once it is predicted to gain under 4 meV more in the first or 8 meV in the second, and that gain is counted. One that runs out of steps may have up to 50 meV left. The size correction (after Kumagai and Oba) uses a static permittivity of 9.5 to 14.1 by axis.", "VASP then ran HSE06 on one of the defect's structures and on the perfect cell, with the atoms held. Those are the states that were stable in r²SCAN or might become so, and the hybrid hasn't tested any other charge. The valence-band top is the perfect cell's highest level, moved by r²SCAN's step from its k-point to the true top, and the gap of 1.6 eV is HSE06's by our DFT code.", "An electron that might trap itself beside it wasn't sought. Only the nearest neighbours are listed, so longer bonds may be left out.", "The remaining notes are on the crystal's structure and ground state.", "The gap in r²SCAN+rVV10 is typically 20 to 30% too narrow, by our tests."], "values": {"host_band_gap_eV": 1.55, "stable_charges": [0], "transition_levels": []}, "structure": {"cell": {"a": 7.793, "b": 15.658, "c": 6.931}, "sites": [["Cs", "8j", 0.2345, 0.3218, 0], ["Rb", "4a", 0, 0, 0.25], ["In", "4b", 0.5, 0, 0.25], ["P", "8j", 0.1808, 0.5909, 0]], "relaxed_in": "r²SCAN+rVV10", "starting_structure": "a calculated one from the Alexandria database"}, "ground_state": {"method": "r²SCAN+rVV10", "program": "our DFT code", "energy_above_hull_meV_per_atom": 0, "magnetic_order": "none"}, "notes_on_the_results": {"notes": ["The defect is neutral at every Fermi level, with no level found in the gap. No positive state was found to be stable in the gap. No negative state was found to be stable in the gap.", "Counting from the valence-band top, the study from r²SCAN+rVV10's energies, in the same gap, has no level in the gap.", "At a charge of 0, it has 5 P at 3.40 to 4.27 Å, 2 In at 3.72 Å, 2 Rb at 3.96 Å and 2 Cs at 4.12 Å, where Cs had 5 P at 3.51 to 4.23 Å, 2 In at 3.76 Å, 2 Rb at 3.88 Å and 2 Cs at 4.14 Å."], "on_the_method": {"known_error": "This sort of defect wasn't checked systematically, but donors' levels deeper than 0.1 eV were 0.3 eV from measured ones on average, and anion vacancies' 0.5 eV."}}, "run_times": {"this_property": ["Our DFT code, r²SCAN single point, 2 runs (12 atoms): 11 s (24 k-points) and 16 s (96 k-points) on 4 vCPUs (Intel Xeon).", "Our DFT code, r²SCAN single point with band energies, 3 runs (12 atoms): from 14 s (48 k-points, bands at 4 k-points) to 22 s (24 k-points, bands at 30 k-points) on 4 vCPUs (Intel Xeon), summing to 52 s.", "Our DFT code, HSE06 single point with band energies (12 atoms, 32 k-points, bands at 2 k-points): 1.7 min on 16 vCPUs (AMD EPYC).", "Our DFT code, r²SCAN DFPT Γ-point phonons, permittivity and Born charges with their ground state (12 atoms, 48 k-points, further k-points of its own for the field's response): 43 s on 16 vCPUs (AMD EPYC).", "pydefect, finite-size charge corrections, 23 runs: 2 to 6 s each on 4 vCPUs (Intel Xeon), summing to 77 s.", "Its runs, timed or not, include those on the perfect crystal, and the semilocal search for the defect's structures."]}}